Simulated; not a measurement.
{"formula": "BaSrZn2O2Se2", "space_group": "P3m1", "property": "point defect", "of": {"defect": "O vacancy", "site": ["O", "1c", "2/3", "1/3", 0.4456]}, "method": {"name": "HSE06 supercell at one k-point, with the atoms held where r²SCAN left them after a search in PBEsol, and corrected for its size", "program": "VASP 6.6.1, with our DFT code for the band gap and the permittivities, and pydefect 0.10.1 for the correction", "known_error": "Seven anion vacancies' levels were 0.5 eV from measured ones on average."}, "notes": ["The remaining notes are on the crystal's structure and ground state.", "The gap in r²SCAN is typically 20 to 30% too narrow, by our tests."], "caution": "Some of these results are doubtful; see the notes after them.", "structure": {"cell": {"a": 4.091, "c": 12.048}, "sites": [["Ba", "1a", 0, 0, 0], ["Sr", "1b", "1/3", "2/3", 0.4996], ["Zn", "1c", "2/3", "1/3", 0.2891], ["Zn", "1c", "2/3", "1/3", 0.7716], ["O", "1c", "2/3", "1/3", 0.4456], ["O", "1c", "2/3", "1/3", 0.9285], ["Se", "1a", 0, 0, 0.6974], ["Se", "1b", "1/3", "2/3", 0.2145]], "relaxed_in": "r²SCAN", "starting_structure": "a calculated one from the Open Quantum Materials Database"}, "values": {"host_band_gap_eV": 3.14, "stable_charges": [2, 1, 0], "further_charges_may_be_stable": true, "transition_levels": [{"charges": "+2/+1", "above_valence_band_eV": 1.52, "below_conduction_band_eV": 1.62}, {"charges": "+1/0", "above_valence_band_eV": 1.82, "below_conduction_band_eV": 1.31}]}, "ground_state": {"method": "r²SCAN", "program": "our DFT code", "energy_above_hull_meV_per_atom": 24, "magnetic_order": "none"}, "notes_on_the_results": {"notes": ["Charges from +2 to 0 were calculated, in a supercell of 56 atoms whose images lie 10.8 Å apart. There, at one mean-value k-point, away from Γ, VASP relaxed six defect structures with PBEsol, and then, with r²SCAN, the best at each charge that the defect held. A relaxation stops, often at its first step in the second functional, once it is predicted to gain under 4 meV more in the first or 8 meV in the second, and that gain is counted. One that runs out of steps may have up to 50 meV left. The size correction (after Kumagai and Oba) uses a static permittivity of 9.0 to 11.9 by axis. Of two sites it is on the one that is lowest at a charge of +2, by 0.02 eV in PBEsol. Its other charges were started only there, and on another site its levels may differ.", "VASP then ran HSE06 on three of the defect's structures and on the perfect cell, with the atoms held. Those are the states that were stable in r²SCAN or might become so, and the hybrid hasn't tested any other charge. The valence-band top is the perfect cell's highest level, moved by r²SCAN's step from its k-point to the true top, and the gap of 3.1 eV is HSE06's by our DFT code.", "As the Fermi level rises through the gap, the defect's charge goes from +2 to +1, then 0. (+2/+1) lies 1.52 eV above the valence-band top and 1.62 eV below the conduction-band bottom. (+1/0) lies 1.82 eV above the valence-band top and 1.31 eV below the conduction-band bottom. No negative state was found to be stable in the gap.", "Counting from the valence-band top, the study from r²SCAN's energies, in the same gap, has (+2/+1) at 1.42 eV; (+1/0) at 1.76 eV.", "At a charge of +2, its nearest Zn (at first 1.89 Å away) moves about 0.55 Å outwards. At a charge of +1, with one unpaired electron and 39% of the atoms' spin on one Zn, its nearest Zn (at first 1.89 Å away) moves about 0.05 Å inwards. At a charge of 0, its nearest Zn (at first 1.89 Å away) moves about 0.5 Å inwards.", "No run was made at a negative charge, since the search stops where PBEsol shows no level of the defect's own for more electrons, so such a state isn't ruled out.", "HSE06 often makes so wide a gap too narrow, by a few tenths of an eV or, in the widest, by over 2 eV, so levels may lie further from one edge or both than is given, and one just inside the true gap may be missed."]}, "run_times": {"this_property": ["Our DFT code, r²SCAN single point (8 atoms, 72 k-points): 9 s on 4 vCPUs (AMD EPYC).", "Our DFT code, HSE06 single point (8 atoms, 72 k-points): 26 s on 16 vCPUs (AMD EPYC).", "Our DFT code, r²SCAN single point with band energies (8 atoms, 144 k-points, bands at 4 k-points): 9 s on 4 vCPUs (AMD EPYC).", "Our DFT code, r²SCAN DFPT Γ-point phonons, permittivity and Born charges with their ground state (8 atoms, 144 k-points, further k-points of its own for the field's response): 45 s on 16 vCPUs (AMD EPYC).", "pydefect, finite-size charge corrections, 9 runs: 2 to 3 s each on 4 vCPUs, summing to 20 s.", "Its runs, timed or not, include those on the perfect crystal, and the semilocal search for the defect's structures."]}}